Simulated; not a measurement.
{"material": "amorphous Ta₅₅Al₃₀Hf₁₅ oxide", "family": "amorphous high-κ oxides", "design": {"base": "Ta", "second": "Hf", "second_percent": 15, "third": "Al", "third_percent": 30, "fourth": null, "fourth_percent": 0, "nitrogen": 0}, "nominal_atomic_percent": {"Al": 9.6, "Hf": 4.8, "O": 68.0, "Ta": 17.6}, "method": "One cell of this glass, which learned potentials quenched from the melt and DFT then relaxed. One cell's values scatter about the glass's. Springs kept the hot anions from pairing. So fast a quench leaves more disorder than a real glass has, and the composition may really crystallise or unmix. VASP then calculated the cells in r²SCAN+rVV10 at one k-point, without spin. A cell counts as relaxed if no force is over 0.15 eV/Å. A learned potential proposes how the ions follow a strain or a field, and directions in which it slides are pinned. That can leave one cell's modulus a fifth too high. The moduli are Voigt's averages, an upper bound. Neighbours are counted within 1.32 times the cation's usual distance to its three nearest anions, and their means are over the cations. The mean bond length averages each kind of bond's median. The formation energy is from the elements' crystals and molecules, whose runs had their own cutoff and k-meshes, with no correction. The electrons' responses are plain r²SCAN's. The spectrum is of independent electrons on a finer mesh, with the empty bands raised by HSE06's shift. Tauc's line is fitted where α is 30,000 to 200,000 per cm, and no gap is given where it ends well below the cells' lowest transitions. The index is at 633 nm, from ε∞ in a finite field, with that spectrum's dispersion.", "check_against_measurements": {"summary": "Against measurements on dense films and bulk glasses of oxides and oxynitrides, this method's mean error, and its root-mean-square error in a change, were: density 1% low and 5% (45 cases); Young's modulus 18% low and 21% (29 cases); index 1% high and 3% (34 cases); dielectric constant κ 3% low and 37% (76 cases); Tauc gap 13% low and 23% (31 cases, and 1 with no value). Over amorphous materials of all sorts, they were 1% high and 2% for 50 bond lengths, and 1% high and 13% for 53 coordination numbers. No formation energy or thermal conductivity was compared.", "properties": {"density": {"bar": "met", "least_change_taken_as_resolved": "12%"}, "Young's modulus": {"bar": "missed, with an error in a change of 21% (23% among films), against a bar of 11% and 64% for predicting no change", "least_change_taken_as_resolved": "26%"}, "refractive index": {"bar": "missed, with an error in a change of 4.1% among films, against a bar of 3.5% and 19% for predicting no change", "least_change_taken_as_resolved": "7%"}, "dielectric constant κ": {"bar": "missed, with an error in a change of 37% (45% among films), against a bar of 15% and 90% for predicting no change", "least_change_taken_as_resolved": "57%"}, "Tauc gap": {"bar": "missed, with an error in a change of 23%, against a bar of 9% and 39% for predicting no change", "least_change_taken_as_resolved": "26%"}, "mean bond length": {"bar": "missed, with an error in a change of 2.7% among films, against a bar of 2% and 22% for predicting no change", "least_change_taken_as_resolved": "4%"}, "mean coordination number": {"bar": "missed, with an error in a change of 13% (15% among films), against a bar of 10% and 69% for predicting no change", "least_change_taken_as_resolved": "17%"}}}, "atoms_in_the_cell": {"Al": 10, "Hf": 5, "O": 70, "Ta": 18}, "density_g_per_cm3": 7.085, "youngs_modulus_gpa": 107.526, "mean_coordination": 5.545, "mean_bond_length_angstrom": 1.969, "formation_energy_ev_per_atom": -3.174, "static_dielectric_constant": 13.92, "refractive_index": 2.0, "tauc_gap_ev": 4.846, "bulk_modulus_gpa": 78.478, "shear_modulus_gpa": 42.278, "electronic_dielectric_constant": 3.867, "hse06_gap_between_levels_at_gamma_ev": 4.874, "failures": [], "structure_from_the_learned_potential": {"cubic_cell_side_angstrom": 11.193, "positions_angstrom": {"Al": [[5.432, 3.248, 6.513], [7.054, 8.304, 1.639], [10.088, 2.766, 9.03], [2.837, 4.179, 4.968], [9.105, 7.234, 10.86], [4.37, 7.091, 2.39], [0.562, 9.178, 10.461], [2.545, 3.694, 1.803], [5.32, 4.554, 3.52], [6.561, 5.465, 0.624]], "Hf": [[10.068, 5.968, 7.756], [1.328, 0.865, 5.283], [1.765, 0.452, 8.963], [3.944, 9.169, 9.039], [8.103, 11.052, 7.535]], "O": [[9.927, 8.803, 11.104], [10.249, 6.132, 0.584], [5.065, 0.725, 3.483], [8.008, 4.492, 0.864], [9.014, 1.676, 8.109], [5.366, 9.842, 10.167], [0.125, 7.676, 7.598], [1.256, 4.75, 4.357], [3.475, 4.303, 3.162], [0.451, 2.16, 8.371], [1.203, 10.959, 3.441], [2.285, 9.813, 9.915], [6.368, 10.446, 6.944], [10.216, 9.219, 3.089], [6.977, 7.993, 5.369], [5.373, 1.627, 9.89], [5.598, 4.624, 10.59], [6.131, 3.144, 2.759], [7.392, 7.1, 0.334], [5.586, 11.085, 1.309], [2.948, 4.591, 9.322], [0.575, 9.907, 0.973], [2.888, 2.222, 8.915], [5.32, 8.611, 2.045], [7.921, 7.641, 2.964], [3.095, 6.823, 1.242], [7.909, 9.796, 1.222], [5.525, 5.776, 2.027], [8.961, 2.978, 4.542], [4.363, 6.938, 4.159], [9.288, 9.57, 7.049], [0.048, 2.17, 4.371], [1.252, 4.68, 1.041], [4.944, 9.716, 4.645], [10.564, 11.099, 5.219], [1.677, 2.256, 2.281], [1.17, 11.063, 7.038], [7.295, 1.5, 0.633], [0.773, 7.371, 2.571], [10.305, 3.497, 2.407], [9.126, 6.692, 9.255], [2.898, 8.974, 3.102], [10.326, 0.591, 2.06], [0.048, 10.082, 8.97], [3.624, 11.032, 8.074], [0.882, 8.862, 5.351], [4.205, 8.912, 6.952], [7.965, 0.625, 3.266], [1.204, 0.968, 10.868], [3.593, 3.118, 0.498], [1.053, 7.497, 10.575], [3.907, 7.168, 9.122], [5.182, 1.552, 6.543], [3.045, 11.108, 1.628], [8.434, 1.102, 5.873], [4.997, 3.997, 8.071], [7.108, 3.647, 6.496], [10.354, 4.181, 6.129], [5.218, 6.455, 6.771], [6.797, 5.32, 4.307], [2.684, 5.125, 6.761], [10.179, 3.051, 10.712], [0.484, 4.784, 8.445], [4.616, 4.019, 5.202], [8.948, 6.48, 6.223], [7.761, 11.0, 9.524], [2.083, 2.777, 6.089], [9.724, 5.736, 3.794], [3.169, 0.228, 5.178], [9.178, 4.07, 8.236]], "Ta": [[10.7, 4.209, 4.221], [4.042, 5.698, 7.975], [1.78, 3.58, 7.952], [4.579, 11.005, 6.378], [6.505, 1.399, 2.381], [5.171, 7.957, 5.512], [1.283, 0.636, 1.506], [8.089, 6.572, 4.503], [1.03, 9.031, 3.535], [9.574, 1.12, 4.207], [9.819, 4.286, 0.835], [1.289, 6.564, 0.957], [6.365, 0.235, 10.662], [11.125, 9.421, 7.101], [8.77, 3.015, 6.579], [4.374, 3.302, 10.054], [9.771, 10.003, 1.516], [4.367, 10.301, 2.733]]}}, "structure_relaxed_by_dft": {"cubic_cell_side_angstrom": 10.909, "positions_angstrom": {"Al": [[5.112, 3.055, 6.327], [6.298, 8.539, 0.768], [9.911, 2.844, 8.419], [2.791, 4.403, 4.901], [8.759, 7.107, 10.331], [4.082, 7.199, 2.485], [0.528, 9.025, 10.373], [2.403, 3.663, 1.914], [5.2, 4.655, 3.424], [6.172, 5.531, 0.478]], "Hf": [[9.64, 5.825, 7.2], [1.432, 0.971, 5.321], [1.881, 0.424, 8.878], [3.971, 8.963, 9.183], [7.936, 10.63, 7.351]], "O": [[9.609, 8.629, 10.798], [9.848, 5.977, 0.318], [5.54, 0.637, 3.96], [7.512, 4.437, 0.703], [8.99, 1.525, 7.567], [5.454, 9.48, 10.393], [0.188, 7.285, 7.379], [1.096, 4.705, 4.276], [3.341, 4.442, 3.133], [0.599, 2.011, 7.989], [0.869, 10.825, 3.594], [2.294, 9.602, 10.032], [6.075, 10.271, 6.857], [9.927, 9.25, 3.606], [6.919, 7.85, 4.837], [5.403, 1.741, 9.962], [5.218, 4.858, 10.047], [5.851, 3.127, 2.729], [6.999, 7.08, 0.028], [5.442, 0.299, 1.587], [2.749, 4.605, 9.185], [0.5, 9.551, 1.287], [2.871, 2.237, 8.82], [5.158, 8.623, 2.116], [8.305, 7.797, 2.326], [2.838, 6.741, 1.319], [7.543, 9.765, 0.751], [5.267, 5.873, 1.938], [8.299, 2.165, 3.801], [4.302, 6.701, 4.236], [9.1, 9.064, 7.086], [10.564, 1.996, 4.664], [1.066, 4.533, 1.11], [4.68, 9.357, 4.78], [10.627, 10.691, 5.75], [1.461, 2.347, 2.647], [1.987, 10.662, 6.85], [7.525, 1.572, 0.936], [0.464, 7.214, 2.566], [9.994, 2.976, 1.989], [8.691, 6.558, 8.699], [2.89, 8.701, 3.056], [9.995, 0.454, 2.01], [0.248, 9.881, 8.737], [3.844, 10.792, 8.384], [1.085, 8.495, 5.272], [4.107, 8.583, 7.077], [7.98, 10.591, 3.028], [1.084, 1.014, 10.721], [3.454, 3.074, 0.657], [0.976, 7.329, 10.248], [3.993, 6.997, 9.328], [4.404, 1.511, 6.478], [2.871, 0.13, 1.893], [8.243, 0.544, 5.512], [4.865, 3.759, 7.919], [6.765, 2.838, 6.011], [9.46, 4.159, 5.235], [5.487, 6.335, 6.936], [6.836, 5.326, 3.987], [2.792, 5.192, 6.734], [9.701, 3.204, 10.098], [0.212, 4.497, 7.957], [4.568, 4.122, 5.104], [9.187, 6.671, 5.417], [7.624, 0.069, 9.289], [2.115, 2.91, 5.896], [9.415, 5.262, 2.893], [3.153, 0.237, 4.597], [8.788, 3.896, 7.482]], "Ta": [[10.489, 3.836, 3.673], [4.21, 5.607, 8.115], [1.832, 3.617, 7.749], [4.218, 10.603, 6.367], [6.751, 1.536, 2.776], [5.227, 7.675, 5.538], [1.065, 0.731, 1.641], [8.168, 6.566, 3.871], [1.042, 8.793, 3.47], [9.54, 0.29, 4.07], [9.331, 4.168, 0.713], [1.071, 6.416, 0.937], [6.539, 0.414, 10.748], [0.065, 9.082, 6.957], [8.523, 2.585, 5.928], [4.217, 3.185, 9.91], [9.186, 9.45, 1.732], [4.298, 10.361, 2.995]]}}, "run_times": ["melt and quench on the learned potential PET-MAD-S 1.6 (with VASP's single points, to correct its pressure), 6 runs (97 to 103 atoms): 3,412 to 7,111 s each on 4 vCPUs (AMD EPYC, Intel Xeon).", "r²SCAN+rVV10 relaxation in VASP, 6 runs (97 to 103 atoms): 498 to 3,508 s each on 16 vCPUs (AMD EPYC).", "r²SCAN response to a field in VASP, 4 runs (103 atoms): 1,654 to 2,386 s each on 16 vCPUs (AMD EPYC).", "r²SCAN+rVV10 force constants in VASP, 4 runs (103 atoms): 452 to 761 s each on 16 vCPUs (AMD EPYC, Intel Xeon).", "r²SCAN+rVV10 elastic constants in VASP, 6 runs (97 to 103 atoms): 921 to 2,188 s each on 16 vCPUs (AMD EPYC, Intel Xeon).", "HSE06 levels in VASP, 4 runs (103 atoms): 149 to 255 s each on 16 vCPUs (AMD EPYC, Intel Xeon).", "r²SCAN optical spectrum in VASP, 4 runs (103 atoms): 643 to 1,069 s each on 16 vCPUs (AMD EPYC)."]}